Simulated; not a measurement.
{"formula": "Y7Pt2Se2", "space_group": "Imm2", "property": "surface energy and work function", "of": {"face": "(0 1 0)", "termination": "half a plane of YSe2, with Y at 1.86 Å beneath it as cut"}, "method": {"name": "r²SCAN on a slab", "program": "dft"}, "notes": ["The cut leaves half of one plane on each side, and a face that ends in a whole plane can have very different values.", "The cut breaks 16.3 Y–Se (2.99 to 3.09 Å), 10.8 Y–Y (3.57 to 3.69 Å) and 2.7 Y–Pt (3.76 Å) bonds per nm², for the two new faces together.", "The slab is bare and stoichiometric. A learned potential (PET-OMat) chose its cut and starting positions, from which r²SCAN relaxed it.", "The values leave out spin–orbit coupling."], "caution": "Some of these results are doubtful; see the notes after them.", "values": {"surface_energy_J_per_m2": null, "work_function_eV": null}, "structure": {"cell": {"a": 3.912, "b": 15.272, "c": 9.432}, "sites": [["Y", "2a", 0, 0, 0], ["Y", "4d", 0, 0.1219, 0.3999], ["Y", "4d", 0, 0.3164, 0.6095], ["Y", "4d", 0, 0.3651, 0.2506], ["Pt", "4d", 0, 0.2398, 0.9083], ["Se", "2a", 0, 0, 0.6476], ["Se", "2b", 0, 0.5, 0.7474]], "relaxed_in": "r²SCAN", "starting_structure": "a calculated one, made by putting other elements into a structure from the Materials Project or the Crystallography Open Database and relaxing it with the learned potential PET-OMat", "slab": {"atoms": 44, "thickness_A": 15.3, "surface_cell": {"a": 3.91, "b": 18.86, "gamma": 90.0}}}, "ground_state": {"method": "r²SCAN", "program": "dft", "energy_above_hull_meV_per_atom": 18, "magnetic_order": "none"}, "notes_on_the_results": {"notes": ["More than 3.5 Å below the face, neighbouring atoms move 0.5 Å against each other as the slab relaxes, so it may no longer be a piece of this crystal. So its figures are unreliable, and none is given as a value."], "on_the_method": {"known_error": "None applies, since it gives no value."}}, "run_times": {"this_property": ["The learned potential PET-OMat, first guess at the structure, which DFT may not use (11 atoms): 6 s on 4 vCPUs (Intel Xeon).", "The learned potential PET-OMat, screening and relaxations of candidate slabs, 3 runs (at most 112 atoms): from 26 s (1 face) to 3.0 min (15 faces) on 16 vCPUs, summing to 4.2 min.", "r²SCAN relaxation in a fixed cell, 4 runs (cell with vacuum): from 80 s (22 atoms, 40 k-points, 6 steps) to 5.9 min (44 atoms, 20 k-points, 8 steps) on 16 vCPUs (Intel Xeon), summing to 13 min.", "r²SCAN single point, 8 runs: from 95 s (11 atoms, 756 k-points) to 3.5 min (22 atoms, 378 k-points) on 16 vCPUs (Intel Xeon), summing to 19 min.", "Together these used 9.8 vCPU-hours.", "These runs were for 4 cuts of its faces together."]}}